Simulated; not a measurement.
{"material": "amorphous SiO₂/largely crystalline HfO₂ with an oxide layer of 75% Gd and 25% Th", "family": "dipole layers between amorphous silica and largely crystalline hafnia", "design": {"dopant": "Gd", "codopant": "Th", "share": 25}, "added_cations_1e14_per_cm2": {"Gd": 5.44, "Th": 1.81}, "method": "Learned potentials made this structure. NEP89 quenched the two films, and PET-MAD relaxed them, and then, with every mass set to 25 u, melted the middle of the stack at 5000 K, held it at 3200 K for 4.5 ps, cooled it to 1400 K in 9 ps and then to 100 K, and relaxed it. r²SCAN in VASP at 420 eV (PAW, Γ point, dipole correction) then relaxed it for up to 12 steps, towards 0.12 eV/Å. Atoms tagged 0 stayed where the potentials put them, and those tagged 2 moved as one body. A threshold shift is the vacuum step of a blank, which is the same stack with a layer of HfO₂, less this stack's. The learned potential is poor for open 4f shells, so it melted Y in place of Gd, and only the DFT relaxation tells the two apart. There Gd is trivalent, with its 4f electrons held in the core, so their levels are left out of the gap. Our DFT code has no PAW file of Eu, Gd or Yb with 4f in the core, so VASP calculated these cells. The undoped ones are our DFT code's.", "check_against_measurements": "This method missed its check: for six elements, differences between mean shifts were 0.32 V off, where 0.25 was allowed and predicting no change gives 0.44. That supports a large change's direction, and not its size. The other quantities are unchecked. Measured with Gd alone, in other stacks: about −0.35 V from a cap of unknown dose, though +0.11 V without the gate's silicon overlayer (Caraveo-Frescas et al., Applied Physics Letters, 2012). No measured shift was compared for Th.", "limits": "There is no silicon channel, gate metal or fixed charge, and the layer was put at the interface by hand. The potentials have no explicit long-range electrostatics. PET-MAD's energies favour large dipoles more than r²SCAN's do, so it probably exaggerates differences between layers. The slab's free faces can set its gap. The melt's height is fixed by an assumed volume for each oxide, which the added thickness mostly repeats.", "note": "This is one small glass. Its step scatters from glass to glass by 0.6 to 1.2 V, depending on the layer, so only the mean of many is a prediction. A state's shares are of its weight inside VASP's PAW spheres, and another division would give other shares.", "zero_of_the_shifts": "The blank only adds HfO₂ to HfO₂, which should shift nothing, yet its vacuum step lies 0.26 ± 0.05 V from that of the stack with no layer, for an unknown cause. So the zero of these shifts is unsure by about that much, and those from the blank were mostly more negative than the measured ones.", "threshold_shift_of_all_cells_V": {"mean": -0.355, "standard_error": 0.073, "cells": 128, "mean_from_the_stack_with_no_layer": -0.09}, "r2SCAN": {"vacuum_step_hafnia_less_silica_eV": -0.376, "slab_gap_eV": 3.924, "highest_filled_state_shares": {"O": 0.94, "Si": 0.0, "Hf": 0.06, "Gd": 0.0, "Th": 0.0}, "lowest_empty_state_shares": {"O": 0.31, "Si": 0.12, "Hf": 0.07, "Gd": 0.34, "Th": 0.15}, "threshold_shift_V": -0.769, "largest_force_left_eV_per_angstrom": 0.143, "dopants": {"Gd": {"effective_coordination_number": 5.38, "oxygen_bond_angstrom": 2.291, "share_of_its_oxygens_on_Si": 0.57, "share_of_its_oxygens_on_Hf": 0.38}, "Th": {"effective_coordination_number": 5.78, "oxygen_bond_angstrom": 2.339, "share_of_its_oxygens_on_Si": 0.08, "share_of_its_oxygens_on_Hf": 0.75}}, "Si_O_Si_bridges": 42, "oxygens_on_one_Si": 12, "O_O_bonds": 0}, "structure_from_the_learned_potentials": {"cell_angstrom": [10.5, 10.5, 29.0], "elements": "O O O O O O O O O Si O O Si Si O Si Si Si O O O O O O O Si O O O O O Si O O O O O O O O O O Si Si Si O Si O O O Si O O O Si Si O O Si Si Si O Si O Si Si O O Si O Si Si O Hf O O Hf Hf Hf O O Hf Hf O O O O Hf O O O O Hf Hf Hf Hf Hf O O O O Hf Hf O O O Hf O Hf O O O Hf Hf O O Hf O O Hf O Hf O O O Hf Hf O O O O O O Hf O O O O O O O O O O O O O O O Gd Gd Gd O O Th O Gd O O O Gd O Gd O Th", "tags": "011011101101010001010010001001110010000111001101111111010001000001001111211122121221111211221111112221122222122211212222221212211111221222121111111111111111111111111", "positions_angstrom": [[2.528, 2.356, 7.778], [2.58, 7.945, 10.989], [8.973, 10.406, 10.497], [9.384, 2.866, 5.505], [0.81, 4.049, 12.458], [0.41, 1.413, 12.721], [0.101, 6.2, 15.042], [5.701, 1.542, 8.163], [4.497, 1.827, 10.59], [2.401, 8.609, 9.523], [9.777, 0.232, 5.775], [7.894, 3.938, 11.993], [1.121, 2.605, 8.552], [10.242, 1.482, 14.24], [4.651, 5.591, 5.236], [5.046, 5.304, 8.39], [5.757, 1.38, 6.551], [10.039, 9.474, 9.702], [10.267, 6.33, 7.591], [9.236, 8.623, 12.842], [6.161, 8.542, 7.893], [0.676, 4.146, 8.396], [6.26, 6.718, 13.695], [8.3, 8.687, 6.224], [2.06, 7.514, 8.376], [2.782, 2.344, 6.16], [2.775, 8.274, 13.638], [6.246, 7.569, 5.45], [6.214, 5.723, 7.358], [9.9, 7.967, 10.341], [1.172, 9.711, 9.63], [9.882, 7.498, 11.9], [2.756, 3.814, 5.472], [6.211, 10.37, 6.076], [6.966, 1.613, 10.342], [10.495, 1.789, 7.711], [9.468, 9.701, 8.23], [2.093, 6.323, 6.066], [4.251, 1.66, 5.937], [3.901, 9.177, 9.181], [1.088, 2.345, 10.195], [4.943, 8.063, 12.022], [6.706, 8.83, 6.396], [8.045, 3.649, 6.092], [3.403, 8.67, 12.213], [7.155, 0.003, 12.314], [3.29, 5.213, 6.054], [7.966, 5.287, 15.256], [4.878, 1.34, 13.288], [4.912, 6.742, 9.275], [3.898, 1.286, 12.02], [5.53, 3.945, 9.275], [6.394, 9.308, 10.152], [8.998, 6.14, 12.129], [1.117, 7.121, 7.105], [7.357, 0.006, 10.719], [1.428, 1.684, 5.511], [7.371, 4.934, 5.264], [9.78, 4.975, 8.357], [1.192, 2.578, 11.85], [6.162, 5.963, 5.753], [6.855, 2.518, 6.115], [9.676, 9.382, 6.659], [8.59, 4.231, 7.532], [10.389, 1.69, 6.079], [5.334, 8.38, 9.229], [3.717, 4.89, 7.584], [0.492, 8.458, 6.414], [5.502, 6.5, 12.272], [8.954, 5.206, 9.766], [5.647, 2.31, 9.567], [8.039, 5.275, 11.116], [3.756, 9.164, 23.764], [5.843, 2.392, 19.77], [0.227, 5.496, 20.039], [0.531, 2.483, 15.283], [2.007, 2.763, 23.334], [2.007, 8.012, 23.332], [8.977, 1.189, 19.619], [7.258, 6.723, 23.701], [7.83, 2.896, 19.51], [3.756, 5.348, 22.234], [5.507, 8.011, 23.333], [4.412, 9.831, 16.944], [9.386, 0.945, 17.583], [7.096, 9.466, 17.879], [7.416, 5.381, 20.254], [0.26, 0.098, 22.233], [10.324, 2.727, 19.405], [0.262, 0.111, 20.003], [0.254, 3.914, 23.758], [5.505, 9.478, 21.945], [1.962, 6.465, 19.649], [5.35, 9.876, 18.735], [6.094, 6.205, 18.991], [0.332, 2.636, 17.308], [8.394, 9.877, 16.546], [1.634, 8.824, 16.311], [0.258, 6.724, 23.7], [3.758, 1.474, 23.707], [2.007, 4.227, 21.942], [9.056, 6.405, 16.4], [3.734, 4.29, 18.102], [9.009, 9.482, 21.941], [2.009, 1.501, 21.752], [9.01, 6.753, 21.746], [9.007, 2.761, 23.327], [0.258, 9.165, 23.758], [0.838, 9.543, 18.081], [7.254, 3.912, 23.754], [5.503, 1.499, 21.746], [7.258, 1.472, 23.698], [9.035, 4.583, 19.296], [2.236, 1.661, 19.625], [5.507, 6.75, 21.749], [5.674, 4.2, 18.817], [5.505, 2.762, 23.328], [9.006, 4.23, 21.939], [9.012, 1.502, 21.745], [0.256, 5.347, 22.232], [2.009, 6.749, 21.749], [7.257, 0.096, 22.232], [1.623, 0.895, 17.818], [3.757, 3.915, 23.76], [9.786, 4.422, 17.375], [7.256, 5.347, 22.232], [3.757, 0.097, 22.238], [2.064, 8.301, 18.957], [6.938, 10.482, 15.188], [3.732, 0.253, 19.979], [9.735, 8.556, 17.52], [3.822, 2.856, 19.722], [2.01, 9.476, 21.94], [9.008, 8.014, 23.329], [7.068, 0.448, 20.092], [3.756, 6.722, 23.704], [0.257, 1.473, 23.704], [5.504, 4.228, 21.938], [3.689, 5.556, 20.025], [7.257, 9.163, 23.758], [4.177, 3.388, 16.367], [2.446, 5.905, 17.768], [5.63, 1.428, 18.049], [5.175, 5.962, 17.156], [8.471, 8.134, 15.401], [3.38, 10.255, 11.878], [7.947, 6.152, 18.078], [8.886, 2.338, 13.995], [0.759, 7.119, 12.591], [5.61, 5.016, 15.212], [7.212, 8.786, 13.71], [7.007, 2.123, 12.95], [10.019, 0.013, 14.89], [6.272, 2.974, 14.798], [5.056, 1.407, 15.802], [4.314, 5.441, 12.403], [2.362, 5.77, 13.319], [1.962, 3.301, 18.2], [6.643, 6.12, 11.118], [4.986, 7.923, 18.889], [9.454, 4.525, 13.81], [3.524, 6.034, 15.081], [0.456, 8.46, 14.459], [2.728, 2.356, 12.293], [3.52, 7.639, 16.686]]}, "structure_after_r2SCAN": {"cell_angstrom": [10.5, 10.5, 29.0], "elements": "O O O O O O O O O Si O O Si Si O Si Si Si O O O O O O O Si O O O O O Si O O O O O O O O O O Si Si Si O Si O O O Si O O O Si Si O O Si Si Si O Si O Si Si O O Si O Si Si O Hf O O Hf Hf Hf O O Hf Hf O O O O Hf O O O O Hf Hf Hf Hf Hf O O O O Hf Hf O O O Hf O Hf O O O Hf Hf O O Hf O O Hf O Hf O O O Hf Hf O O O O O O Hf O O O O O O O O O O O O O O O Gd Gd Gd O O Th O Gd O O O Gd O Gd O Th", "tags": "011011101101010001010010001001110010000111001101111111010001000001001111211122121221111211221111112221122222122211212222221212211111221222121111111111111111111111111", "positions_angstrom": [[2.528, 2.356, 7.778], [2.545, 8.076, 10.957], [9.084, 10.456, 10.487], [9.384, 2.866, 5.505], [0.914, 4.068, 12.413], [0.607, 1.422, 12.71], [0.347, 6.296, 15.082], [5.701, 1.542, 8.163], [4.706, 1.838, 10.648], [2.435, 8.665, 9.46], [9.777, 0.232, 5.775], [7.987, 4.051, 12.014], [1.121, 2.605, 8.552], [10.468, 1.574, 14.229], [4.651, 5.591, 5.236], [5.046, 5.304, 8.39], [5.757, 1.38, 6.551], [10.13, 9.529, 9.673], [10.267, 6.33, 7.591], [9.485, 8.75, 12.809], [6.161, 8.542, 7.893], [0.676, 4.146, 8.396], [6.345, 6.828, 13.58], [8.3, 8.687, 6.224], [2.06, 7.514, 8.376], [2.782, 2.344, 6.16], [2.9, 8.315, 13.574], [6.246, 7.569, 5.45], [6.214, 5.723, 7.358], [10.081, 8.025, 10.324], [1.246, 9.814, 9.493], [10.056, 7.566, 11.888], [2.756, 3.814, 5.472], [6.211, 10.37, 6.076], [7.143, 1.67, 10.215], [10.495, 1.789, 7.711], [9.468, 9.701, 8.23], [2.093, 6.323, 6.066], [4.251, 1.66, 5.937], [3.948, 9.202, 9.147], [1.152, 2.345, 10.18], [4.966, 8.075, 11.814], [6.706, 8.83, 6.396], [8.045, 3.649, 6.092], [3.468, 8.729, 12.138], [7.225, 0.064, 12.235], [3.29, 5.213, 6.054], [8.168, 5.465, 15.253], [4.997, 1.422, 13.338], [4.913, 6.747, 9.264], [4.04, 1.348, 12.054], [5.568, 3.959, 9.252], [6.492, 9.354, 10.101], [9.034, 6.297, 12.097], [1.117, 7.121, 7.105], [7.456, 0.065, 10.646], [1.428, 1.684, 5.511], [7.371, 4.934, 5.264], [9.78, 4.975, 8.357], [1.321, 2.61, 11.821], [6.162, 5.963, 5.753], [6.855, 2.518, 6.115], [9.676, 9.382, 6.659], [8.59, 4.231, 7.532], [10.389, 1.69, 6.079], [5.375, 8.392, 9.256], [3.717, 4.89, 7.584], [0.492, 8.458, 6.414], [5.565, 6.554, 12.181], [9.008, 5.243, 9.765], [5.761, 2.338, 9.549], [8.109, 5.37, 11.11], [4.102, 9.295, 23.664], [6.164, 2.54, 19.694], [0.558, 5.623, 19.946], [0.817, 2.534, 15.258], [2.353, 2.894, 23.234], [2.353, 8.143, 23.231], [9.296, 1.301, 19.544], [7.605, 6.854, 23.6], [8.148, 2.993, 19.395], [4.102, 5.479, 22.133], [5.853, 8.142, 23.232], [4.821, 9.912, 16.924], [9.781, 0.94, 17.544], [7.501, 9.566, 17.881], [7.718, 5.45, 20.179], [0.606, 0.229, 22.133], [10.603, 2.845, 19.305], [0.598, 0.25, 19.919], [0.601, 4.044, 23.657], [5.852, 9.609, 21.844], [2.26, 6.629, 19.582], [5.763, 9.994, 18.724], [6.353, 6.312, 19.004], [0.652, 2.768, 17.282], [8.666, 9.972, 16.437], [2.026, 9.103, 16.232], [0.604, 6.855, 23.6], [4.104, 1.604, 23.606], [2.354, 4.358, 21.842], [9.301, 6.548, 16.413], [4.021, 4.435, 18.076], [9.355, 9.613, 21.84], [2.355, 1.632, 21.652], [9.356, 6.884, 21.646], [9.353, 2.892, 23.227], [0.604, 9.296, 23.658], [1.106, 9.726, 17.946], [7.6, 4.043, 23.653], [5.85, 1.63, 21.646], [7.604, 1.603, 23.597], [9.342, 4.694, 19.235], [2.605, 1.771, 19.554], [5.853, 6.881, 21.648], [5.986, 4.317, 18.732], [5.851, 2.893, 23.227], [9.352, 4.361, 21.839], [9.358, 1.633, 21.644], [0.602, 5.478, 22.132], [2.356, 6.88, 21.648], [7.603, 0.227, 22.131], [1.982, 1.037, 17.754], [4.103, 4.046, 23.659], [10.062, 4.526, 17.31], [7.602, 5.478, 22.132], [4.103, 0.228, 22.137], [2.277, 8.448, 18.854], [7.191, 10.597, 15.131], [4.094, 0.387, 19.903], [10.119, 8.6, 17.222], [4.148, 3.0, 19.668], [2.356, 9.607, 21.84], [9.354, 8.145, 23.228], [7.397, 0.562, 20.017], [4.103, 6.853, 23.604], [0.603, 1.604, 23.603], [5.85, 4.36, 21.837], [4.032, 5.728, 19.932], [7.604, 9.294, 23.657], [4.442, 3.524, 16.351], [2.73, 6.038, 17.733], [5.941, 1.537, 18.005], [5.431, 6.11, 17.166], [8.61, 8.211, 15.355], [3.508, 10.326, 11.887], [8.229, 6.287, 18.068], [9.128, 2.455, 13.987], [0.871, 7.035, 12.595], [5.861, 5.112, 15.219], [7.413, 8.846, 13.638], [7.205, 2.173, 12.96], [10.209, 0.107, 14.872], [6.514, 3.038, 14.802], [5.28, 1.49, 15.814], [4.408, 5.469, 12.327], [2.517, 5.76, 13.39], [2.267, 3.433, 18.164], [6.706, 6.18, 11.034], [5.322, 8.076, 18.882], [9.614, 4.675, 13.78], [3.799, 6.196, 15.065], [0.688, 8.525, 14.504], [2.876, 2.444, 12.226], [3.818, 7.791, 16.694]]}, "run_times": ["melt and quench of 2 cells with the learned potential PET-MAD, 64 runs (165 atoms): 2,091 to 6,829 s each on 4 vCPUs (AMD EPYC, Intel Xeon).", "r²SCAN relaxation in VASP, 128 runs (165 atoms): 1,042 to 4,880 s each on 16 vCPUs (AMD EPYC, Intel Xeon).", "HSE06 single point in VASP, 4 runs (165 atoms): 1,781 to 2,546 s each on 16 vCPUs (AMD EPYC)."]}